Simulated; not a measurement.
{"formula": "Ba2Mg6Zn3", "space_group": "P-62m", "property": "relaxed structure and formation energy", "method": {"name": "r²SCAN", "program": "dft", "known_error": "On alloys and other crystals with few anions or none in our tests, it missed measured formation enthalpies by 0.05 eV per atom and volumes by 1.5% on average. Its competing phases and elements may have used any of our builds. Put on one zero, their energies agreed within 0.13 meV per atom in nine of ten, but about one magnetic run in fifty ended in another state."}, "notes": ["A learned potential took the relaxation's first steps, and DFT finished it. No distortion of lower symmetry was looked for, except any that an order of spins or orbitals brings, so the crystal may be unstable against one.", "The hull is built from a list of measured and predicted phases of these elements, in the same method. Most of those were relaxed by a learned potential and then loosely by DFT, which in a few left the potential's cell as it was.", "The states at the Fermi level are averaged over about 0.1 eV.", "A label such as Mg1 counts that element's sites, in the structure's order.", "The formation energy is relative to bcc Ba, hcp Mg and hcp Zn.", "Our list of phases has no other structure of this formula, so none was compared."], "values": {"formation_energy_eV_per_atom": -0.058, "energy_above_hull_meV_per_atom": 84, "cohesive_energy_eV_per_atom": 1.76, "band_gap_eV": 0.0, "states_at_fermi_level_per_eV_per_atom": 0.94, "unenhanced_sommerfeld_coefficient_mJ_per_K2_per_mol_of_atoms": 2.22, "density_g_per_cm3": 3.37, "volume_Å3_per_atom": 27.65, "magnetic_order": "none", "dimensions_of_bonding": 3, "is_polar": false, "nearest_neighbours_Å": {"Mg–Zn": 2.78, "Ba–Zn": 3.58}, "neighbours": {"Ba": "6 Zn at 3.58 Å and 9 Mg (3 at 3.62 and 6 at 3.90 Å)", "Mg1": "2 Zn at 2.78 Å, 6 Mg (2 at 3.03 and 4 at 3.20 Å) and 2 Ba at 3.62 Å", "Mg2": "3 Zn (1 at 2.95 and 2 at 2.96 Å), 4 Mg at 3.20 Å and 4 Ba at 3.90 Å", "Zn": "5 Mg (2 at 2.78, 1 at 2.95 and 2 at 2.96 Å) and 4 Ba at 3.58 Å"}, "lowest_mixture_of_other_formulas": [{"formula": "BaMg9Zn2", "space_group": "I4_1/amd", "share_of_atoms": 0.448, "formation_energy_eV_per_atom": -0.113, "structure_is_from": "Alexandria"}, {"formula": "BaMg2", "space_group": "P6_3/mmc", "share_of_atoms": 0.315, "formation_energy_eV_per_atom": -0.097, "structure_is_from": "the Materials Project"}, {"formula": "BaZn5", "space_group": "Cmcm", "share_of_atoms": 0.238, "formation_energy_eV_per_atom": -0.26, "structure_is_from": "the Materials Project"}], "energy_above_that_mixture_meV_per_atom": 84}, "structure": {"cell": {"a": 8.699, "c": 4.64}, "sites": [["Ba", "2c", "1/3", "2/3", 0], ["Mg", "3f", 0.2009, 0, 0], ["Mg", "3g", 0.716, 0, 0.5], ["Zn", "3g", 0.3764, 0, 0.5]], "relaxed_in": "r²SCAN", "before_relaxation": {"source": "a calculated one from the Alexandria database", "space_group": "P-62m", "cell": {"a": 8.753, "c": 4.624}, "sites": [["Ba", "2c", "1/3", "2/3", 0], ["Mg", "3f", 0.2, 0, 0], ["Mg", "3g", 0.7159, 0, 0.5], ["Zn", "3g", 0.381, 0, 0.5]]}}, "notes_on_the_results": {"notes": ["No moments survive from a start with parallel spins."]}, "run_times": {"relaxation_and_ground_state": ["The learned potential PET-MAD, first guess at the structure, which DFT may not use (11 atoms): 12 s on 4 vCPUs (AMD EPYC).", "r²SCAN single point, 4 runs (11 atoms): from 10 s (128 k-points, light settings) to 29 s (396 k-points) on 4 vCPUs (AMD EPYC), summing to 85 s.", "r²SCAN relaxation, 2 runs (11 atoms): 12 s (200 k-points, 5 steps) and 20 s (396 k-points, 7 steps) on 16 vCPUs (AMD EPYC).", "r²SCAN single point with band energies (11 atoms, 225 k-points, bands at 88 k-points): 15 s on 16 vCPUs (AMD EPYC).", "Together these used 19 vCPU-minutes."]}}